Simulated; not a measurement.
{"formula": "Ba5Sr", "space_group": "P4/mmm", "property": "relaxed structure and formation energy", "method": {"name": "r²SCAN", "program": "dft", "known_error": "On alloys and other crystals with few anions or none in our tests, it missed measured formation enthalpies by 0.05 eV per atom and volumes by 1.5% on average. Its competing phases and elements may have used any of our builds. Put on one zero, their energies agreed within 0.13 meV per atom in nine of ten, but about one magnetic run in fifty ended in another state."}, "notes": ["A learned potential took the relaxation's first steps, and DFT finished it. No distortion of lower symmetry was looked for, except any that an order of spins or orbitals brings, so the crystal may be unstable against one.", "The states at the Fermi level are averaged over about 0.1 eV.", "A label such as Ba1 counts that element's sites, in the structure's order."], "caution": "Some of these results are doubtful; see the notes after them.", "values": {"formation_energy_eV_per_atom": null, "cohesive_energy_eV_per_atom": 2.02, "band_gap_eV": 0.0, "states_at_fermi_level_per_eV_per_atom": 0.66, "unenhanced_sommerfeld_coefficient_mJ_per_K2_per_mol_of_atoms": 1.57, "density_g_per_cm3": 3.26, "volume_Å3_per_atom": 65.8, "magnetic_order": "ferrimagnetic", "kind_of_order_is_decided_in_this_method": true, "net_moment_μB_per_formula_unit": 0.28, "dimensions_of_bonding": 3, "is_polar": false, "nearest_neighbours_Å": {"Ba–Sr": 4.33, "Ba–Ba": 4.44}, "neighbours": {"Ba1": "12 Ba (8 at 4.44 and 4 at 5.04 Å)", "Ba2": "4 Sr at 4.33 Å and 9 Ba (4 at 4.45, 1 at 4.93 and 4 at 5.04 Å)", "Ba3": "12 Ba (4 at 4.44, 4 at 4.45 and 4 at 5.04 Å)", "Sr": "8 Ba at 4.33 Å [cube]"}, "energy_above_hull_meV_per_atom": null}, "structure": {"cell": {"a": 5.044, "c": 15.519}, "sites": [["Ba", "1a", 0, 0, 0], ["Ba", "2g", 0, 0, 0.3413], ["Ba", "2h", 0.5, 0.5, 0.1702], ["Sr", "1d", 0.5, 0.5, 0.5]], "relaxed_in": "r²SCAN", "before_relaxation": {"source": "a calculated one from the Alexandria database", "space_group": "P4/mmm", "cell": {"a": 4.477, "c": 18.742}, "sites": [["Ba", "1a", 0, 0, 0], ["Ba", "2g", 0, 0, 0.3407], ["Ba", "2h", 0.5, 0.5, 0.1707], ["Sr", "1d", 0.5, 0.5, 0.5]]}}, "notes_on_the_results": {"notes": ["The energy above the hull has no value, since the competing phases weren't searched for spins that no one atom holds, which could lower them too. Nor were the elements, so the formation energy, which such spins could change by much of its size, has no value either.", "The crystal's relaxation moved far from the starting structure.", "The spin density's absolute value adds up to 3.40 μB per formula unit, and the moments within atomic spheres, without their signs, to 0.14. Before it's relaxed, this state lies 24 meV per atom below the one without spin. DFT often gives a metal weak moments that the real one lacks, so this one's may not be real."]}, "run_times": {"relaxation_and_ground_state": ["The learned potential PET-MAD, first guess at the structure, which DFT may not use (6 atoms): 14 s on 4 vCPUs (AMD EPYC).", "r²SCAN single point, 12 runs: from 14 s (6 atoms, 100 k-points, light settings) to 3.2 min (6 atoms, 100 k-points, spin-polarised, light settings) on 4 vCPUs (Intel Xeon), summing to 18 min.", "r²SCAN single point (12 atoms, 75 k-points, spin-polarised, light settings): 17 s on 16 vCPUs (Intel Xeon).", "r²SCAN relaxation, 5 runs (6 atoms): from 16 s (256 k-points, 4 steps) to 1.7 min (256 k-points, spin-polarised, 6 steps) on 16 vCPUs (Intel Xeon), summing to 4.2 min.", "r²SCAN relaxation (6 atoms, 128 k-points, 4 steps): 69 s on 4 vCPUs (Intel Xeon).", "r²SCAN single point, 26 runs: from 16 s (12 atoms, 32 k-points, spin-polarised, light settings) to 4.0 min (6 atoms, 256 k-points, spin-polarised) on 4 vCPUs (Intel Xeon), summing to 26 min.", "r²SCAN relaxation, 3 runs (6 atoms, spin-polarised): from 73 s (128 k-points, 4 steps) to 14 min (256 k-points, 7 steps) on 4 vCPUs (Intel Xeon), summing to 18 min.", "r²SCAN single point with band energies, 2 runs (6 atoms, 256 k-points, bands at 78 k-points, spin-polarised): 2.4 to 5.3 min each on 4 vCPUs (Intel Xeon).", "r²SCAN single point with band energies (6 atoms, 256 k-points, bands at 78 k-points, spin-polarised): 4.3 min on 4 vCPUs (Intel Xeon).", "r²SCAN single point with band energies (6 atoms, 256 k-points, bands at 78 k-points, spin-polarised): 6.1 min on 16 vCPUs (Intel Xeon).", "Together these used 7.9 vCPU-hours."]}}